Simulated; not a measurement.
{"formula": "In2GaF5", "space_group": "C2/c", "property": "point defect", "of": {"defect": "O on F's site", "site": ["F", "4e", 0, 0.8447, 0.25]}, "method": {"name": "r²SCAN+rVV10 supercell at one k-point, searched from several starting structures in PBEsol, relaxed in VASP, given its energies by single points in our DFT code, corrected for its size, and set against HSE06's band edges", "program": "VASP 6.6.1 for the supercells' structures, with our DFT code for their energies, our DFT code for the band edges and the permittivity, and pydefect 0.10.1 for the correction", "known_error": "Twenty-four acceptors' levels were 0.26 eV from measured ones on average, and mostly too deep; formation energies were 0.5 eV off for Schottky and Frenkel pairs, nearly all in halides, and a like calculation of neutral oxygen vacancies was 0.8 eV off. All those tests but the oxygen vacancies' had VASP's energies for the supercells, and not our DFT code's. The cells weren't relaxed again in our DFT code, which would usually change the energies only slightly. A capture's relaxation and emission peak are more sensitive to that."}, "notes": ["The remaining notes are on the crystal's structure and ground state.", "The gap of a halide in r²SCAN+rVV10 is typically 25 to 35% too narrow, by our tests."], "caution": "Some of these results are doubtful; see the notes after them.", "structure": {"cell": {"a": 17.785, "b": 4.967, "c": 7.229, "beta": 123.61}, "sites": [["In", "8f", 0.1591, 0.5361, 0.5122], ["Ga", "4a", 0, 0, 0], ["F", "4e", 0, 0.8447, 0.25], ["F", "8f", 0.062, 0.3107, 0.1622], ["F", "8f", 0.111, 0.1574, 0.6039]], "relaxed_in": "r²SCAN+rVV10", "starting_structure": "a calculated one from the Alexandria database"}, "values": {"host_band_gap_eV": 2.91, "stable_charges": [1, -1], "transition_levels": [{"charges": "+1/-1", "above_valence_band_eV": 0.95, "below_conduction_band_eV": 1.96}], "formation_energy_with_fermi_level_at_valence_band_top_eV": {"+1": null, "0": 0.98, "-1": 1.83}, "formation_energy_with_fermi_level_in_mid_gap_eV": 0.38, "growth_for_these_energies": {"favours_the_defect": "most", "chemical_potentials_from_elements_at_0_K_eV": {"O": -3.35, "F": -3.79}, "in_equilibrium_with": ["the phases into which the crystal would decompose, in its place", "elemental In", "solid GaF₃ from the Materials Project", "solid InGaF₆ from Alexandria", "solid In₂OF₄ from our own calculations"]}, "capture_of_a_carrier": {"charge_before": 0, "captures": "electron", "zero_phonon_line_eV": 2.06, "relaxation_energy_eV": 1.41, "mean_phonon_energy_meV": 31, "huang_rhys_factor": 45.5, "classical_barrier_to_nonradiative_capture_eV": 0.07, "emission_peak_if_radiative_eV": null, "emission_width_at_300_K_eV": null}}, "ground_state": {"method": "r²SCAN+rVV10", "program": "our DFT code", "energy_above_hull_meV_per_atom": 35, "magnetic_order": "none"}, "notes_on_the_results": {"notes": ["Charges from +1 to −1 were calculated, in a supercell of 80 atoms whose images lie 10.8 Å apart. There, at one mean-value k-point, away from Γ, VASP relaxed twelve defect structures with PBEsol, and then, with r²SCAN+rVV10, the best at each charge that the defect held. A relaxation stops, often at its first step in the second functional, once it is predicted to gain under 4 meV more in the first or 8 meV in the second, and that gain is counted. One that runs out of steps may have up to 50 meV left. The size correction (after Kumagai and Oba) uses a static permittivity of 12 to 40 by axis. Of three sites it is on the one that is lowest at a charge of −1, by 0.89 and 0.91 eV in PBEsol. Its other charges were started only there, and on another site its levels may differ.", "Aligned by the mean electrostatic potential, HSE06's valence-band top lies 0.22 eV below r²SCAN+rVV10's, and its conduction-band bottom 0.29 eV above r²SCAN+rVV10's, whose gap is 2.39 eV with the supercell's settings. Unless it is said below, a deep level stays put while those edges move, so its depth changes by that edge's shift.", "The formation energies and levels are from single points in our DFT code with r²SCAN+rVV10, at the same k-point, on the structures that VASP relaxed: the perfect cell's and the defect's at charges of +1, 0 and −1. The elements' energies are our DFT code's too, as the chemical potentials are. The structures, the spins, the orbitals that decide which states count and the relaxation that follows a capture are VASP's. So are r²SCAN's own gap and band edges above, and the energy by which the perfect crystal traps a carrier, which therefore compares only roughly with the energies here.", "The level (+1/−1) takes more than one electron at once (negative U), and there the charge 0 lies 0.10 eV higher.", "At a charge of −1, it has 2 Ga at 1.89 Å and 2 In at 2.41 Å, where F had 2 Ga at 1.96 Å. At a charge of +1, it has 2 Ga at 1.93 Å and 2 In at 2.09 to 2.49 Å, where F had 2 Ga at 1.96 Å, and lies 0.4 Å off the site, and one In atom has moved 1.4 Å towards the defect's site.", "These energies put the crystal 35 meV per atom above its competing phases of other formulas, so it is taken as level with them, which narrows the chemical potentials' range or fixes them.", "At a charge of 0 the defect can capture an electron from the conduction-band bottom, which frees 2.06 eV. The atoms then move, by 9.5 amu^½ Å in mass-weighted distance, and give 1.41 eV to phonons, so the emission peaks at 0.64 eV. Of that relaxation, 0.34 eV is the correction for the cell's size, mostly for the ions' polarisation beyond it. The motion and its forces are only those within the cell. By the forces that set off that motion, the phonons' mean energy is 31 meV, and so the Huang–Rhys factor is 46. That makes the band 0.49 eV wide at half its height in the cold, and 0.67 eV at 300 K. The two states' parabolas cross 0.07 eV up, which is the classical barrier to capture without light. Any error in HSE06's gap passes into these energies. This capture is at the level (0/−1), 0.85 eV above the valence-band top and 2.06 eV below the conduction-band bottom. That isn't among the levels above, since the state at a charge of 0 misses being stable by 0.10 eV where it comes nearest. In that state, with one unpaired electron and 58% of the atoms' spin on one In, it has 2 Ga at 1.92 Å and 2 In at 2.16 to 2.47 Å, where F had 2 Ga at 1.96 Å, and one In atom has moved 0.8 Å towards the defect's site. Stiff modes rule the phonons' mean energy, so the Huang–Rhys factor is a lower bound. By these energies so much of what the capture frees goes to phonons that it would hardly give light, so its peak and width are only for information. The electron is taken from its band's edge, though by this method it first traps itself in this crystal, by 0.45 eV, which would lower the zero-phonon line by as much. In our tests in GaN, this method's emission peaks were 0.15 to 0.9 eV too low.", "F₂ and O₂ are taken as no richer than at 1000 K and 1 bar, and all else is at 0 K. With the Fermi level near enough to the valence-band top, or less than 1.08 eV below the conduction-band bottom, its energy is below zero, so it would form until it had pushed the Fermi level back.", "Only the nearest neighbours are listed, so longer bonds may be left out. HSE06 often makes so wide a gap too narrow, by a few tenths of an eV or, in the widest, by over 2 eV, so levels may lie further from one edge or both than is given, and one just inside the true gap may be missed. The edges' error also passes into the formation energies of charged states, and of those with a shallow or localised carrier.", "With two or more holes, this defect may have a lower structure than the search found, since the atoms around it can then bond or move in more ways than were tried. So the values that this is likeliest to change aren't given, and the others are for the structures that were found.", "The remaining notes are on the crystal's structure and ground state.", "The crystal's relaxation moved far from the starting structure."]}, "run_times": {"this_property": ["Our DFT code, r²SCAN single point (16 atoms, 50 k-points): 10 s on 4 vCPUs (AMD EPYC).", "Our DFT code, r²SCAN single point (16 atoms, 160 k-points): 9 s on 16 vCPUs (AMD EPYC).", "Our DFT code, r²SCAN single point with band energies (16 atoms, 50 k-points, bands at 102 k-points): 12 s on 16 vCPUs (AMD EPYC).", "Our DFT code, r²SCAN single point with band energies, 2 runs (16 atoms, 50 k-points): 13 s (bands at 17 k-points) and 16 s (bands at 31 k-points) on 4 vCPUs (AMD EPYC).", "Our DFT code, HSE06 single point with band energies (16 atoms, 50 k-points, bands at 4 k-points): 2.8 min on 16 vCPUs (AMD EPYC).", "Our DFT code, r²SCAN single point with band energies (16 atoms, 72 k-points, bands at 4 k-points): 13 s on 4 vCPUs (AMD EPYC).", "Our DFT code, r²SCAN DFPT Γ-point phonons, permittivity and Born charges with their ground state (16 atoms, 72 k-points, further k-points of its own for the field's response): 65 s on 16 vCPUs (AMD EPYC).", "pydefect, finite-size charge corrections, 14 runs: 2 to 3 s each on 4 vCPUs (AMD EPYC), summing to 37 s.", "Our DFT code, r²SCAN+rVV10 single point, 4 runs (80 atoms, 1 k-point): from 51 s (charged cell) to 84 s (spin-polarised) on 4 vCPUs (Intel Xeon), summing to 4.5 min.", "Our DFT code, r²SCAN+rVV10 single point with band energies (16 atoms, 72 k-points, bands at 4 k-points): 27 s on 4 vCPUs (Intel Xeon).", "Its runs, timed or not, include those on the perfect crystal, and any on an element, but not those behind its hull of competing phases."]}}